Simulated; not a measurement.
{"material": "amorphous Lu₀.₇Hf₀.₃O₁.₆₅ on 4H-SiC", "family": "amorphous insulators on GaN and silicon carbide", "design": {"channel": "4H-SiC", "host": "Lu", "guest": "Hf", "share": 0.3, "nitrogen": 0}, "what": "one periodic stack of amorphous Lu₀.₇Hf₀.₃O₁.₆₅ and 4H-SiC(0001), with two interfaces", "formula": "Hf10Lu24C120H24O68Si120", "method": "Quenched from the melt with the learned potential PET-MAD, and partly relaxed in r²SCAN with the channel's inner planes held. The barriers use this stack's line-up, HSE06 edges for the channel, and dielectric-dependent PBE0 edges for the vibrating glass. The channel is two mirrored halves, whose backs are capped with hydrogen and face each other across a gap.", "check_against_measurements": {"summary": "Barriers for holes were compared with 18 photoemission values from three groups, mostly of simple oxides on GaN. A change of insulator within one group's values was 0.63 eV off, against 1.03 eV for predicting no change, but among the metal oxides alone it was hardly better than predicting no change. Barriers for electrons failed the same check (1.6 eV off, no better than no change), and oxynitrides, the interface's own dipole and the other properties are unchecked.", "properties": {"barrier for holes": {"bar": "missed, with an error in a change of 0.63 eV, where 0.5 was allowed and predicting no change gives 1.03", "least_change_taken_as_resolved": "0.65 eV"}}, "failed": {"barrier for electrons": "an error in a change of 1.63 eV, against a bar of 0.50 and 1.60 for predicting no change"}}, "known_limit": "Against 12 measured cases on GaN and SiC, ten of this method's conduction edges were within about 0.8 eV, as often high as low. MgO's was about 3 eV too low, and that of an oxide of Al and Ti 1.5 eV too high. So a change in the barrier for electrons between insulators was no better than predicting none.", "caveats": ["By our own rule, a cell is partly crystallised if its cations' strongest Bragg peak is over half a perfect crystal's. Glassy ones have 0.15 to 0.4 of it, and some lie between.", "The hybrid's gaps of these glasses can miss those of real films by about 2 eV either way. Silica's is 9.9 eV against a measured 8.9 (Afanas'ev and Stesmans, 2000), and MgO's barriers on GaN are 2.3 eV for holes and 0.1 for electrons, against a measured 1.2 and 2.8 (Supardan and colleagues, 2019)."], "quench_ps": 13.8, "partly_crystallised": false, "strongest_bragg_peak_of_the_cations": 0.475, "barriers_ev": {"electrons": 0.58, "holes": 2.074}, "r2scan_gap_at_one_k_point_ev": 1.708, "largest_force_left_ev_angstrom": 0.115, "structure_from_learned_potential": {"lattice_angstrom": [[9.228, 5.328, 0.0], [-9.228, 5.328, 0.0], [0.0, 0.0, 44.208]], "sites_fractional": [["Si", 0.9935, 0.4946, 0.6209], ["Si", 0.1633, 0.8363, 0.6211], ["Si", 0.9954, 0.9994, 0.62], ["Si", 0.1676, 0.3357, 0.6206], ["Si", 0.3322, 0.6677, 0.6204], ["Si", 0.3318, 0.1704, 0.621], ["Si", 0.5056, 0.5016, 0.6194], ["Si", 0.6625, 0.835, 0.6206], ["Si", 0.4932, 0.9991, 0.62], ["Si", 0.6648, 0.3314, 0.6201], ["Si", 0.8348, 0.6684, 0.6194], ["Si", 0.8357, 0.1651, 0.6189], ["C", 0.1632, 0.6664, 0.6075], ["C", 0.3292, 0.0014, 0.6061], ["C", 0.164, 0.1676, 0.6063], ["C", 0.3355, 0.5021, 0.6067], ["C", 0.4961, 0.8335, 0.6057], ["C", 0.4999, 0.3331, 0.6056], ["C", 0.6684, 0.6704, 0.6059], ["C", 0.83, 0.9976, 0.6053], ["C", 0.6653, 0.1646, 0.6064], ["C", 0.8308, 0.499, 0.6058], ["C", 0.9995, 0.835, 0.6056], ["C", 0.0008, 0.334, 0.6056], ["Si", 0.166, 0.6668, 0.5637], ["Si", 0.3323, 0.0001, 0.5632], ["Si", 0.1661, 0.1668, 0.5633], ["Si", 0.3336, 0.5004, 0.5633], ["Si", 0.4992, 0.8333, 0.563], ["Si", 0.4999, 0.3331, 0.563], ["Si", 0.6671, 0.6676, 0.563], ["Si", 0.8326, 0.9993, 0.5628], ["Si", 0.6662, 0.1662, 0.5632], ["Si", 0.8328, 0.4997, 0.5631], ["Si", 0.0002, 0.8338, 0.5629], ["Si", 0.0004, 0.3336, 0.563], ["C", 0.1667, 0.5, 0.5488], ["C", 0.3333, 0.8333, 0.5488], ["C", 0.1667, 1.0, 0.5488], ["C", 0.3333, 0.3333, 0.5488], ["C", 0.5, 0.6667, 0.5488], ["C", 0.5, 0.1667, 0.5488], ["C", 0.6667, 0.5, 0.5488], ["C", 0.8333, 0.8333, 0.5488], ["C", 0.6667, 1.0, 0.5488], ["C", 0.8333, 0.3333, 0.5488], ["C", 0.0, 0.6667, 0.5488], ["C", 0.0, 0.1667, 0.5488], ["Si", 0.1667, 0.5, 0.506], ["Si", 0.3333, 0.8333, 0.506], ["Si", 0.1667, 1.0, 0.506], ["Si", 0.3333, 0.3333, 0.506], ["Si", 0.5, 0.6667, 0.506], ["Si", 0.5, 0.1667, 0.506], ["Si", 0.6667, 0.5, 0.506], ["Si", 0.8333, 0.8333, 0.506], ["Si", 0.6667, 1.0, 0.506], ["Si", 0.8333, 0.3333, 0.506], ["Si", 0.0, 0.6667, 0.506], ["Si", 0.0, 0.1667, 0.506], ["C", 0.1667, 0.6667, 0.4917], ["C", 0.3333, 0.0, 0.4917], ["C", 0.1667, 0.1667, 0.4917], ["C", 0.3333, 0.5, 0.4917], ["C", 0.5, 0.8333, 0.4917], ["C", 0.5, 0.3333, 0.4917], ["C", 0.6667, 0.6667, 0.4917], ["C", 0.8333, 0.0, 0.4917], ["C", 0.6667, 0.1667, 0.4917], ["C", 0.8333, 0.5, 0.4917], ["C", 0.0, 0.8333, 0.4917], ["C", 0.0, 0.3333, 0.4917], ["Si", 0.1667, 0.6667, 0.449], ["Si", 0.3333, 0.0, 0.449], ["Si", 0.1667, 0.1667, 0.449], ["Si", 0.3333, 0.5, 0.449], ["Si", 0.5, 0.8333, 0.449], ["Si", 0.5, 0.3333, 0.449], ["Si", 0.6667, 0.6667, 0.449], ["Si", 0.8333, 0.0, 0.449], ["Si", 0.6667, 0.1667, 0.449], ["Si", 0.8333, 0.5, 0.449], ["Si", 0.0, 0.8333, 0.449], ["Si", 0.0, 0.3333, 0.449], ["C", 1.0, 0.5, 0.4349], ["C", 0.1667, 0.8333, 0.4349], ["C", 0.0, 0.0, 0.4349], ["C", 0.1667, 0.3333, 0.4349], ["C", 0.3333, 0.6667, 0.4349], ["C", 0.3333, 0.1667, 0.4349], ["C", 0.5, 0.5, 0.4349], ["C", 0.6667, 0.8333, 0.4349], ["C", 0.5, 1.0, 0.4349], ["C", 0.6667, 0.3333, 0.4349], ["C", 0.8333, 0.6667, 0.4349], ["C", 0.8333, 0.1667, 0.4349], ["Si", 1.0, 0.5, 0.3921], ["Si", 0.1667, 0.8333, 0.3921], ["Si", 0.0, 0.0, 0.3921], ["Si", 0.1667, 0.3333, 0.3921], ["Si", 0.3333, 0.6667, 0.3921], ["Si", 0.3333, 0.1667, 0.3921], ["Si", 0.5, 0.5, 0.3921], ["Si", 0.6667, 0.8333, 0.3921], ["Si", 0.5, 1.0, 0.3921], ["Si", 0.6667, 0.3333, 0.3921], ["Si", 0.8333, 0.6667, 0.3921], ["Si", 0.8333, 0.1667, 0.3921], ["C", 0.1667, 0.6667, 0.3778], ["C", 0.3333, 0.0, 0.3778], ["C", 0.1667, 0.1667, 0.3778], ["C", 0.3333, 0.5, 0.3778], ["C", 0.5, 0.8333, 0.3778], ["C", 0.5, 0.3333, 0.3778], ["C", 0.6667, 0.6667, 0.3778], ["C", 0.8333, 0.0, 0.3778], ["C", 0.6667, 0.1667, 0.3778], ["C", 0.8333, 0.5, 0.3778], ["C", 0.0, 0.8333, 0.3778], ["C", 0.0, 0.3333, 0.3778], ["H", 0.1667, 0.6667, 0.3536], ["H", 0.3333, 0.0, 0.3536], ["H", 0.1667, 0.1667, 0.3536], ["H", 0.3333, 0.5, 0.3536], ["H", 0.5, 0.8333, 0.3536], ["H", 0.5, 0.3333, 0.3536], ["H", 0.6667, 0.6667, 0.3536], ["H", 0.8333, 0.0, 0.3536], ["H", 0.6667, 0.1667, 0.3536], ["H", 0.8333, 0.5, 0.3536], ["H", 0.0, 0.8333, 0.3536], ["H", 0.0, 0.3333, 0.3536], ["Si", 0.0005, 0.5043, 0.0021], ["Si", 0.1666, 0.8371, 0.0007], ["Si", 0.9999, 0.0068, 0.9992], ["Si", 0.1673, 0.3425, 0.9994], ["Si", 0.3349, 0.6706, 0.9988], ["Si", 0.3334, 0.1656, 0.0003], ["Si", 0.5005, 0.5036, 0.9979], ["Si", 0.67, 0.8374, 0.9991], ["Si", 0.4992, 0.0032, 0.9987], ["Si", 0.6659, 0.3358, 0.9991], ["Si", 0.8345, 0.6715, 0.9988], ["Si", 0.8319, 0.1708, 0.0008], ["C", 0.1682, 0.6706, 0.0147], ["C", 0.3343, 0.0014, 0.0152], ["C", 0.1673, 0.1722, 0.0135], ["C", 0.335, 0.5043, 0.0139], ["C", 0.5024, 0.8374, 0.013], ["C", 0.4992, 0.3359, 0.0135], ["C", 0.6669, 0.6695, 0.0138], ["C", 0.8339, 0.0038, 0.0145], ["C", 0.6648, 0.1689, 0.0142], ["C", 0.833, 0.5037, 0.014], ["C", 0.9998, 0.839, 0.0137], ["C", 0.9995, 0.3365, 0.0148], ["Si", 0.1667, 0.6669, 0.0571], ["Si", 0.3339, 0.0003, 0.0571], ["Si", 0.1667, 0.1677, 0.0564], ["Si", 0.3341, 0.5008, 0.0564], ["Si", 0.5005, 0.834, 0.0562], ["Si", 0.4998, 0.334, 0.0563], ["Si", 0.6664, 0.667, 0.0563], ["Si", 0.8333, 0.0002, 0.0569], ["Si", 0.6657, 0.1666, 0.0567], ["Si", 0.8333, 0.5006, 0.0568], ["Si", 0.9997, 0.8346, 0.0565], ["Si", 0.0001, 0.3341, 0.0572], ["C", 0.1667, 0.5, 0.0711], ["C", 0.3333, 0.8333, 0.0711], ["C", 0.1667, 1.0, 0.0711], ["C", 0.3333, 0.3333, 0.0711], ["C", 0.5, 0.6667, 0.0711], ["C", 0.5, 0.1667, 0.0711], ["C", 0.6667, 0.5, 0.0711], ["C", 0.8333, 0.8333, 0.0711], ["C", 0.6667, 1.0, 0.0711], ["C", 0.8333, 0.3333, 0.0711], ["C", 0.0, 0.6667, 0.0711], ["C", 0.0, 0.1667, 0.0711], ["Si", 0.1667, 0.5, 0.1139], ["Si", 0.3333, 0.8333, 0.1139], ["Si", 0.1667, 1.0, 0.1139], ["Si", 0.3333, 0.3333, 0.1139], ["Si", 0.5, 0.6667, 0.1139], ["Si", 0.5, 0.1667, 0.1139], ["Si", 0.6667, 0.5, 0.1139], ["Si", 0.8333, 0.8333, 0.1139], ["Si", 0.6667, 1.0, 0.1139], ["Si", 0.8333, 0.3333, 0.1139], ["Si", 0.0, 0.6667, 0.1139], ["Si", 0.0, 0.1667, 0.1139], ["C", 0.1667, 0.6667, 0.1282], ["C", 0.3333, 0.0, 0.1282], ["C", 0.1667, 0.1667, 0.1282], ["C", 0.3333, 0.5, 0.1282], ["C", 0.5, 0.8333, 0.1282], ["C", 0.5, 0.3333, 0.1282], ["C", 0.6667, 0.6667, 0.1282], ["C", 0.8333, 0.0, 0.1282], ["C", 0.6667, 0.1667, 0.1282], ["C", 0.8333, 0.5, 0.1282], ["C", 0.0, 0.8333, 0.1282], ["C", 0.0, 0.3333, 0.1282], ["Si", 0.1667, 0.6667, 0.1709], ["Si", 0.3333, 0.0, 0.1709], ["Si", 0.1667, 0.1667, 0.1709], ["Si", 0.3333, 0.5, 0.1709], ["Si", 0.5, 0.8333, 0.1709], ["Si", 0.5, 0.3333, 0.1709], ["Si", 0.6667, 0.6667, 0.1709], ["Si", 0.8333, 0.0, 0.1709], ["Si", 0.6667, 0.1667, 0.1709], ["Si", 0.8333, 0.5, 0.1709], ["Si", 0.0, 0.8333, 0.1709], ["Si", 0.0, 0.3333, 0.1709], ["C", 1.0, 0.5, 0.185], ["C", 0.1667, 0.8333, 0.185], ["C", 0.0, 0.0, 0.185], ["C", 0.1667, 0.3333, 0.185], ["C", 0.3333, 0.6667, 0.185], ["C", 0.3333, 0.1667, 0.185], ["C", 0.5, 0.5, 0.185], ["C", 0.6667, 0.8333, 0.185], ["C", 0.5, 1.0, 0.185], ["C", 0.6667, 0.3333, 0.185], ["C", 0.8333, 0.6667, 0.185], ["C", 0.8333, 0.1667, 0.185], ["Si", 1.0, 0.5, 0.2278], ["Si", 0.1667, 0.8333, 0.2278], ["Si", 0.0, 0.0, 0.2278], ["Si", 0.1667, 0.3333, 0.2278], ["Si", 0.3333, 0.6667, 0.2278], ["Si", 0.3333, 0.1667, 0.2278], ["Si", 0.5, 0.5, 0.2278], ["Si", 0.6667, 0.8333, 0.2278], ["Si", 0.5, 1.0, 0.2278], ["Si", 0.6667, 0.3333, 0.2278], ["Si", 0.8333, 0.6667, 0.2278], ["Si", 0.8333, 0.1667, 0.2278], ["C", 0.1667, 0.6667, 0.2421], ["C", 0.3333, 0.0, 0.2421], ["C", 0.1667, 0.1667, 0.2421], ["C", 0.3333, 0.5, 0.2421], ["C", 0.5, 0.8333, 0.2421], ["C", 0.5, 0.3333, 0.2421], ["C", 0.6667, 0.6667, 0.2421], ["C", 0.8333, 0.0, 0.2421], ["C", 0.6667, 0.1667, 0.2421], ["C", 0.8333, 0.5, 0.2421], ["C", 0.0, 0.8333, 0.2421], ["C", 0.0, 0.3333, 0.2421], ["H", 0.1667, 0.6667, 0.2663], ["H", 0.3333, 0.0, 0.2663], ["H", 0.1667, 0.1667, 0.2663], ["H", 0.3333, 0.5, 0.2663], ["H", 0.5, 0.8333, 0.2663], ["H", 0.5, 0.3333, 0.2663], ["H", 0.6667, 0.6667, 0.2663], ["H", 0.8333, 0.0, 0.2663], ["H", 0.6667, 0.1667, 0.2663], ["H", 0.8333, 0.5, 0.2663], ["H", 0.0, 0.8333, 0.2663], ["H", 0.0, 0.3333, 0.2663], ["O", 0.4888, 0.005, 0.9617], ["O", 0.5076, 0.5131, 0.9613], ["O", 0.8682, 0.1057, 0.8492], ["O", 0.341, 0.9251, 0.7783], ["Lu", 0.4014, 0.3078, 0.752], ["O", 0.1995, 0.7595, 0.9127], ["O", 0.9974, 0.0274, 0.9616], ["Lu", 0.3123, 0.0353, 0.6921], ["O", 0.9579, 0.581, 0.779], ["O", 0.7123, 0.224, 0.7741], ["Lu", 0.6713, 0.2565, 0.8193], ["O", 0.4742, 0.9904, 0.6571], ["O", 0.202, 0.2081, 0.7835], ["O", 0.5247, 0.5034, 0.6563], ["Lu", 0.0715, 0.533, 0.8161], ["O", 0.9234, 0.2564, 0.7142], ["O", 0.0068, 0.1199, 0.9046], ["Hf", 0.766, 0.2387, 0.6869], ["O", 0.4267, 0.9718, 0.8927], ["O", 0.6202, 0.2378, 0.8707], ["O", 0.7775, 0.744, 0.712], ["Lu", 0.9207, 0.945, 0.87], ["O", 0.0686, 0.8523, 0.7717], ["O", 0.7426, 0.5664, 0.8352], ["O", 0.9803, 0.9424, 0.8198], ["O", 0.4329, 0.5126, 0.7758], ["O", 0.6702, 0.3285, 0.6574], ["O", 0.4141, 0.4005, 0.8536], ["O", 0.4961, 0.6616, 0.8332], ["O", 0.9652, 0.7766, 0.8833], ["Hf", 0.8616, 0.5671, 0.8714], ["O", 0.0299, 0.6964, 0.8348], ["O", 0.7153, 0.6703, 0.7856], ["O", 0.934, 0.46, 0.904], ["O", 0.1531, 0.8378, 0.659], ["Hf", 0.55, 0.5164, 0.8144], ["O", 0.4522, 0.6812, 0.7125], ["O", 0.1345, 0.3719, 0.839], ["O", 0.8441, 0.6735, 0.6566], ["Lu", 0.0523, 0.1824, 0.691], ["Lu", 0.6214, 0.0213, 0.8722], ["Lu", 0.8917, 0.3901, 0.7498], ["Lu", 0.6101, 0.6951, 0.7458], ["O", 0.2457, 0.6482, 0.7826], ["Lu", 0.5421, 0.0428, 0.7518], ["O", 0.2809, 0.1035, 0.9079], ["O", 0.3264, 0.6702, 0.9627], ["O", 0.4268, 0.1458, 0.7316], ["Hf", 0.1716, 0.7513, 0.7527], ["O", 0.527, 0.4753, 0.72], ["O", 0.7004, 0.5055, 0.9019], ["O", 0.5778, 0.8638, 0.7664], ["Hf", 0.8265, 0.0268, 0.9344], ["O", 0.512, 0.3124, 0.8013], ["O", 0.178, 0.3447, 0.658], ["O", 0.1619, 0.3531, 0.9626], ["O", 0.6441, 0.8391, 0.6574], ["Lu", 0.0143, 0.1747, 0.8092], ["O", 0.5649, 0.0219, 0.8266], ["Lu", 0.2236, 0.0298, 0.7976], ["O", 0.8528, 0.1668, 0.6557], ["Lu", 0.9709, 0.2976, 0.8785], ["Lu", 0.1486, 0.5661, 0.9341], ["O", 0.3331, 0.6704, 0.6587], ["O", 0.3259, 0.8475, 0.7136], ["O", 0.2656, 0.678, 0.847], ["Lu", 0.1379, 0.6448, 0.6857], ["Hf", 0.3132, 0.5192, 0.8595], ["O", 0.7638, 0.3911, 0.7134], ["Lu", 0.6789, 0.6537, 0.933], ["O", 0.2677, 0.0277, 0.8434], ["Hf", 0.3215, 0.9604, 0.9337], ["Lu", 0.7167, 0.3176, 0.9194], ["Lu", 0.2059, 0.8286, 0.8678], ["Hf", 0.9606, 0.8349, 0.6898], ["O", 0.9814, 0.4811, 0.6578], ["O", 0.6897, 0.8483, 0.9618], ["O", 0.632, 0.0459, 0.707], ["Lu", 0.4074, 0.2027, 0.8695], ["O", 0.0366, 0.7289, 0.7143], ["O", 0.669, 0.338, 0.963], ["O", 0.3337, 0.1786, 0.6575], ["O", 0.0224, 0.3471, 0.783], ["O", 0.8833, 0.4005, 0.8441], ["Hf", 0.5047, 0.8529, 0.6862], ["Lu", 0.4473, 0.8086, 0.8055], ["O", 0.9818, 0.9928, 0.657], ["O", 0.1113, 0.0242, 0.7076], ["Lu", 0.2192, 0.4568, 0.7583], ["O", 0.1688, 0.8384, 0.9645], ["O", 0.2356, 0.3311, 0.7215], ["Lu", 0.1867, 0.1986, 0.9368], ["O", 0.8341, 0.6738, 0.9625], ["O", 0.7352, 0.8677, 0.9006], ["O", 0.2055, 0.4568, 0.8989], ["Hf", 0.9117, 0.7302, 0.8017], ["O", 0.8304, 0.1708, 0.9642], ["Lu", 0.3698, 0.4851, 0.6879], ["O", 0.3213, 0.1443, 0.9637], ["O", 0.7728, 0.1521, 0.907], ["O", 0.1242, 0.5515, 0.7299], ["Lu", 0.6894, 0.511, 0.6887]]}, "structure_after_r2scan": {"lattice_angstrom": [[9.228, 5.328, 0.0], [-9.228, 5.328, 0.0], [0.0, 0.0, 44.208]], "sites_fractional": [["Si", 0.9946, 0.4919, 0.6205], ["Si", 0.1644, 0.8315, 0.6209], ["Si", 0.9963, 0.995, 0.62], ["Si", 0.1684, 0.3326, 0.6202], ["Si", 0.3336, 0.6638, 0.62], ["Si", 0.3329, 0.1666, 0.6213], ["Si", 0.5079, 0.4985, 0.6191], ["Si", 0.6648, 0.8318, 0.6201], ["Si", 0.4958, 0.9964, 0.6201], ["Si", 0.666, 0.3273, 0.6198], ["Si", 0.8359, 0.6653, 0.6191], ["Si", 0.8376, 0.1625, 0.6184], ["C", 0.1648, 0.6632, 0.6073], ["C", 0.3309, 0.9983, 0.6064], ["C", 0.165, 0.1643, 0.6066], ["C", 0.337, 0.4989, 0.6065], ["C", 0.4975, 0.831, 0.6058], ["C", 0.5006, 0.3294, 0.6056], ["C", 0.6697, 0.6676, 0.6056], ["C", 0.8319, 0.9952, 0.6051], ["C", 0.6668, 0.1615, 0.6062], ["C", 0.8314, 0.4962, 0.6056], ["C", 0.001, 0.8318, 0.6056], ["C", 0.0021, 0.3317, 0.6053], ["Si", 0.1663, 0.6662, 0.5636], ["Si", 0.3326, 0.9996, 0.5634], ["Si", 0.1662, 0.1661, 0.5635], ["Si", 0.334, 0.4998, 0.5633], ["Si", 0.4994, 0.833, 0.563], ["Si", 0.5, 0.3323, 0.5631], ["Si", 0.6674, 0.6672, 0.563], ["Si", 0.8329, 0.9988, 0.5628], ["Si", 0.6663, 0.1655, 0.5632], ["Si", 0.8328, 0.4992, 0.563], ["Si", 0.0004, 0.8333, 0.563], ["Si", 0.0006, 0.3332, 0.5629], ["C", 0.1667, 0.5, 0.5488], ["C", 0.3333, 0.8333, 0.5488], ["C", 0.1667, 1.0, 0.5488], ["C", 0.3333, 0.3333, 0.5488], ["C", 0.5, 0.6667, 0.5488], ["C", 0.5, 0.1667, 0.5488], ["C", 0.6667, 0.5, 0.5488], ["C", 0.8333, 0.8333, 0.5488], ["C", 0.6667, 1.0, 0.5488], ["C", 0.8333, 0.3333, 0.5488], ["C", 0.0, 0.6667, 0.5488], ["C", 0.0, 0.1667, 0.5488], ["Si", 0.1667, 0.5, 0.506], ["Si", 0.3333, 0.8333, 0.506], ["Si", 0.1667, 1.0, 0.506], ["Si", 0.3333, 0.3333, 0.506], ["Si", 0.5, 0.6667, 0.506], ["Si", 0.5, 0.1667, 0.506], ["Si", 0.6667, 0.5, 0.506], ["Si", 0.8333, 0.8333, 0.506], ["Si", 0.6667, 1.0, 0.506], ["Si", 0.8333, 0.3333, 0.506], ["Si", 0.0, 0.6667, 0.506], ["Si", 0.0, 0.1667, 0.506], ["C", 0.1667, 0.6667, 0.4917], ["C", 0.3333, 0.0, 0.4917], ["C", 0.1667, 0.1667, 0.4917], ["C", 0.3333, 0.5, 0.4917], ["C", 0.5, 0.8333, 0.4917], ["C", 0.5, 0.3333, 0.4917], ["C", 0.6667, 0.6667, 0.4917], ["C", 0.8333, 0.0, 0.4917], ["C", 0.6667, 0.1667, 0.4917], ["C", 0.8333, 0.5, 0.4917], ["C", 0.0, 0.8333, 0.4917], ["C", 0.0, 0.3333, 0.4917], ["Si", 0.1667, 0.6667, 0.449], ["Si", 0.3333, 0.0, 0.449], ["Si", 0.1667, 0.1667, 0.449], ["Si", 0.3333, 0.5, 0.449], ["Si", 0.5, 0.8333, 0.449], ["Si", 0.5, 0.3333, 0.449], ["Si", 0.6667, 0.6667, 0.449], ["Si", 0.8333, 0.0, 0.449], ["Si", 0.6667, 0.1667, 0.449], ["Si", 0.8333, 0.5, 0.449], ["Si", 0.0, 0.8333, 0.449], ["Si", 0.0, 0.3333, 0.449], ["C", 1.0, 0.5, 0.4349], ["C", 0.1667, 0.8333, 0.4349], ["C", 0.0, 0.0, 0.4349], ["C", 0.1667, 0.3333, 0.4349], ["C", 0.3333, 0.6667, 0.4349], ["C", 0.3333, 0.1667, 0.4349], ["C", 0.5, 0.5, 0.4349], ["C", 0.6667, 0.8333, 0.4349], ["C", 0.5, 1.0, 0.4349], ["C", 0.6667, 0.3333, 0.4349], ["C", 0.8333, 0.6667, 0.4349], ["C", 0.8333, 0.1667, 0.4349], ["Si", 1.0, 0.5, 0.3921], ["Si", 0.1667, 0.8333, 0.3921], ["Si", 0.0, 0.0, 0.3921], ["Si", 0.1667, 0.3333, 0.3921], ["Si", 0.3333, 0.6667, 0.3921], ["Si", 0.3333, 0.1667, 0.3921], ["Si", 0.5, 0.5, 0.3921], ["Si", 0.6667, 0.8333, 0.3921], ["Si", 0.5, 1.0, 0.3921], ["Si", 0.6667, 0.3333, 0.3921], ["Si", 0.8333, 0.6667, 0.3921], ["Si", 0.8333, 0.1667, 0.3921], ["C", 0.1667, 0.6667, 0.3778], ["C", 0.3333, 0.0, 0.3778], ["C", 0.1667, 0.1667, 0.3778], ["C", 0.3333, 0.5, 0.3778], ["C", 0.5, 0.8333, 0.3778], ["C", 0.5, 0.3333, 0.3778], ["C", 0.6667, 0.6667, 0.3778], ["C", 0.8333, 0.0, 0.3778], ["C", 0.6667, 0.1667, 0.3778], ["C", 0.8333, 0.5, 0.3778], ["C", 0.0, 0.8333, 0.3778], ["C", 0.0, 0.3333, 0.3778], ["H", 0.1667, 0.6667, 0.3536], ["H", 0.3333, 0.0, 0.3536], ["H", 0.1667, 0.1667, 0.3536], ["H", 0.3333, 0.5, 0.3536], ["H", 0.5, 0.8333, 0.3536], ["H", 0.5, 0.3333, 0.3536], ["H", 0.6667, 0.6667, 0.3536], ["H", 0.8333, 0.0, 0.3536], ["H", 0.6667, 0.1667, 0.3536], ["H", 0.8333, 0.5, 0.3536], ["H", 0.0, 0.8333, 0.3536], ["H", 0.0, 0.3333, 0.3536], ["Si", 0.9986, 0.5028, 0.0088], ["Si", 0.1652, 0.8379, 0.0004], ["Si", 0.0011, 0.0063, 0.9995], ["Si", 0.1682, 0.3404, 0.9992], ["Si", 0.3347, 0.6681, 0.9988], ["Si", 0.3339, 0.166, 1.0], ["Si", 0.5006, 0.5015, 0.9978], ["Si", 0.6685, 0.8337, 0.9992], ["Si", 0.4981, 0.0014, 0.9983], ["Si", 0.6654, 0.3339, 0.9994], ["Si", 0.8354, 0.6719, 0.9994], ["Si", 0.8285, 0.1663, 0.9996], ["C", 0.1673, 0.6698, 0.0144], ["C", 0.3338, 0.0004, 0.0147], ["C", 0.1676, 0.1719, 0.0135], ["C", 0.3346, 0.5026, 0.0136], ["C", 0.5012, 0.8355, 0.0127], ["C", 0.4999, 0.3351, 0.0135], ["C", 0.6666, 0.6673, 0.0138], ["C", 0.8333, 0.0024, 0.014], ["C", 0.6645, 0.1672, 0.0137], ["C", 0.8317, 0.5027, 0.0145], ["C", 0.9998, 0.8384, 0.014], ["C", 0.998, 0.3339, 0.0139], ["Si", 0.1675, 0.6678, 0.0578], ["Si", 0.3338, 0.0004, 0.0568], ["Si", 0.1673, 0.1678, 0.0564], ["Si", 0.3345, 0.5003, 0.0563], ["Si", 0.5006, 0.8336, 0.056], ["Si", 0.4996, 0.3334, 0.0562], ["Si", 0.6663, 0.6669, 0.0563], ["Si", 0.8328, 0.9998, 0.0566], ["Si", 0.6651, 0.1656, 0.0565], ["Si", 0.8321, 0.5004, 0.0578], ["Si", 0.9997, 0.835, 0.0566], ["Si", 0.9996, 0.3325, 0.0577], ["C", 0.1667, 0.5, 0.0711], ["C", 0.3333, 0.8333, 0.0711], ["C", 0.1667, 1.0, 0.0711], ["C", 0.3333, 0.3333, 0.0711], ["C", 0.5, 0.6667, 0.0711], ["C", 0.5, 0.1667, 0.0711], ["C", 0.6667, 0.5, 0.0711], ["C", 0.8333, 0.8333, 0.0711], ["C", 0.6667, 1.0, 0.0711], ["C", 0.8333, 0.3333, 0.0711], ["C", 0.0, 0.6667, 0.0711], ["C", 0.0, 0.1667, 0.0711], ["Si", 0.1667, 0.5, 0.1139], ["Si", 0.3333, 0.8333, 0.1139], ["Si", 0.1667, 1.0, 0.1139], ["Si", 0.3333, 0.3333, 0.1139], ["Si", 0.5, 0.6667, 0.1139], ["Si", 0.5, 0.1667, 0.1139], ["Si", 0.6667, 0.5, 0.1139], ["Si", 0.8333, 0.8333, 0.1139], ["Si", 0.6667, 1.0, 0.1139], ["Si", 0.8333, 0.3333, 0.1139], ["Si", 0.0, 0.6667, 0.1139], ["Si", 0.0, 0.1667, 0.1139], ["C", 0.1667, 0.6667, 0.1282], ["C", 0.3333, 0.0, 0.1282], ["C", 0.1667, 0.1667, 0.1282], ["C", 0.3333, 0.5, 0.1282], ["C", 0.5, 0.8333, 0.1282], ["C", 0.5, 0.3333, 0.1282], ["C", 0.6667, 0.6667, 0.1282], ["C", 0.8333, 0.0, 0.1282], ["C", 0.6667, 0.1667, 0.1282], ["C", 0.8333, 0.5, 0.1282], ["C", 0.0, 0.8333, 0.1282], ["C", 0.0, 0.3333, 0.1282], ["Si", 0.1667, 0.6667, 0.1709], ["Si", 0.3333, 0.0, 0.1709], ["Si", 0.1667, 0.1667, 0.1709], ["Si", 0.3333, 0.5, 0.1709], ["Si", 0.5, 0.8333, 0.1709], ["Si", 0.5, 0.3333, 0.1709], ["Si", 0.6667, 0.6667, 0.1709], ["Si", 0.8333, 0.0, 0.1709], ["Si", 0.6667, 0.1667, 0.1709], ["Si", 0.8333, 0.5, 0.1709], ["Si", 0.0, 0.8333, 0.1709], ["Si", 0.0, 0.3333, 0.1709], ["C", 1.0, 0.5, 0.185], ["C", 0.1667, 0.8333, 0.185], ["C", 0.0, 0.0, 0.185], ["C", 0.1667, 0.3333, 0.185], ["C", 0.3333, 0.6667, 0.185], ["C", 0.3333, 0.1667, 0.185], ["C", 0.5, 0.5, 0.185], ["C", 0.6667, 0.8333, 0.185], ["C", 0.5, 1.0, 0.185], ["C", 0.6667, 0.3333, 0.185], ["C", 0.8333, 0.6667, 0.185], ["C", 0.8333, 0.1667, 0.185], ["Si", 1.0, 0.5, 0.2278], ["Si", 0.1667, 0.8333, 0.2278], ["Si", 0.0, 0.0, 0.2278], ["Si", 0.1667, 0.3333, 0.2278], ["Si", 0.3333, 0.6667, 0.2278], ["Si", 0.3333, 0.1667, 0.2278], ["Si", 0.5, 0.5, 0.2278], ["Si", 0.6667, 0.8333, 0.2278], ["Si", 0.5, 1.0, 0.2278], ["Si", 0.6667, 0.3333, 0.2278], ["Si", 0.8333, 0.6667, 0.2278], ["Si", 0.8333, 0.1667, 0.2278], ["C", 0.1667, 0.6667, 0.2421], ["C", 0.3333, 0.0, 0.2421], ["C", 0.1667, 0.1667, 0.2421], ["C", 0.3333, 0.5, 0.2421], ["C", 0.5, 0.8333, 0.2421], ["C", 0.5, 0.3333, 0.2421], ["C", 0.6667, 0.6667, 0.2421], ["C", 0.8333, 0.0, 0.2421], ["C", 0.6667, 0.1667, 0.2421], ["C", 0.8333, 0.5, 0.2421], ["C", 0.0, 0.8333, 0.2421], ["C", 0.0, 0.3333, 0.2421], ["H", 0.1667, 0.6667, 0.2663], ["H", 0.3333, 0.0, 0.2663], ["H", 0.1667, 0.1667, 0.2663], ["H", 0.3333, 0.5, 0.2663], ["H", 0.5, 0.8333, 0.2663], ["H", 0.5, 0.3333, 0.2663], ["H", 0.6667, 0.6667, 0.2663], ["H", 0.8333, 0.0, 0.2663], ["H", 0.6667, 0.1667, 0.2663], ["H", 0.8333, 0.5, 0.2663], ["H", 0.0, 0.8333, 0.2663], ["H", 0.0, 0.3333, 0.2663], ["O", 0.4896, 0.0032, 0.9609], ["O", 0.506, 0.5076, 0.961], ["O", 0.8675, 0.0758, 0.8492], ["O", 0.3583, 0.8997, 0.7778], ["Lu", 0.394, 0.2811, 0.7476], ["O", 0.205, 0.7361, 0.913], ["O", 0.0026, 0.0269, 0.9618], ["Lu", 0.3185, 0.0198, 0.6908], ["O", 0.977, 0.5662, 0.7775], ["O", 0.721, 0.208, 0.774], ["Lu", 0.6801, 0.238, 0.8194], ["O", 0.4821, 0.9882, 0.6576], ["O", 0.2027, 0.1787, 0.7823], ["O", 0.5297, 0.4991, 0.6558], ["Lu", 0.0795, 0.506, 0.816], ["O", 0.9232, 0.2385, 0.7134], ["O", 0.0091, 0.0965, 0.9041], ["Hf", 0.7629, 0.2224, 0.6865], ["O", 0.4235, 0.9555, 0.891], ["O", 0.6318, 0.2165, 0.8713], ["O", 0.7849, 0.7273, 0.7126], ["Lu", 0.9223, 0.9151, 0.8708], ["O", 0.0919, 0.8424, 0.7748], ["O", 0.7358, 0.5052, 0.8338], ["O", 0.9573, 0.9011, 0.8213], ["O", 0.4381, 0.4794, 0.7744], ["O", 0.6718, 0.3191, 0.6571], ["O", 0.4202, 0.3646, 0.8531], ["O", 0.498, 0.6225, 0.8315], ["O", 0.9619, 0.7399, 0.882], ["Hf", 0.8577, 0.5271, 0.8709], ["O", 0.0285, 0.6619, 0.8346], ["O", 0.7222, 0.631, 0.7851], ["O", 0.9456, 0.4311, 0.905], ["O", 0.1559, 0.8283, 0.6591], ["Hf", 0.5517, 0.4766, 0.8129], ["O", 0.4667, 0.6706, 0.7122], ["O", 0.1404, 0.3375, 0.8384], ["O", 0.8476, 0.6687, 0.6563], ["Lu", 0.0551, 0.1698, 0.6896], ["Lu", 0.622, 0.0015, 0.8719], ["Lu", 0.8985, 0.3725, 0.7489], ["Lu", 0.617, 0.67, 0.746], ["O", 0.257, 0.6244, 0.7829], ["Lu", 0.5558, 0.0225, 0.752], ["O", 0.2761, 0.081, 0.9081], ["O", 0.3192, 0.6654, 0.9629], ["O", 0.4334, 0.1214, 0.7317], ["Hf", 0.1796, 0.7317, 0.753], ["O", 0.5282, 0.4543, 0.7179], ["O", 0.7062, 0.476, 0.9031], ["O", 0.5911, 0.8411, 0.7672], ["Hf", 0.829, 0.0059, 0.9351], ["O", 0.4963, 0.2609, 0.8012], ["O", 0.1787, 0.3405, 0.6577], ["O", 0.158, 0.3492, 0.9622], ["O", 0.6493, 0.8333, 0.6569], ["Lu", 0.0168, 0.1421, 0.8083], ["O", 0.5664, 0.0007, 0.8262], ["Lu", 0.271, 0.0294, 0.7969], ["O", 0.8554, 0.1617, 0.6552], ["Lu", 0.9745, 0.2645, 0.8778], ["Lu", 0.1657, 0.5369, 0.9308], ["O", 0.3362, 0.6635, 0.6584], ["O", 0.33, 0.8291, 0.7126], ["O", 0.2674, 0.6427, 0.8486], ["Lu", 0.1415, 0.6317, 0.6857], ["Hf", 0.3204, 0.4824, 0.8585], ["O", 0.7717, 0.3806, 0.713], ["Lu", 0.6841, 0.6308, 0.9324], ["O", 0.2599, 0.9954, 0.8433], ["Hf", 0.3176, 0.9402, 0.9333], ["Lu", 0.7279, 0.2908, 0.9225], ["Lu", 0.2006, 0.7946, 0.8675], ["Hf", 0.9681, 0.8237, 0.6901], ["O", 0.9831, 0.4777, 0.6573], ["O", 0.6869, 0.8378, 0.962], ["O", 0.6374, 0.0291, 0.7072], ["Lu", 0.4104, 0.1651, 0.8702], ["O", 0.0443, 0.7179, 0.715], ["O", 0.6792, 0.3441, 0.9634], ["O", 0.3339, 0.1704, 0.6579], ["O", 0.0254, 0.3194, 0.7826], ["O", 0.8943, 0.3702, 0.8446], ["Hf", 0.5084, 0.8387, 0.6858], ["Lu", 0.4575, 0.7835, 0.8053], ["O", 0.9838, 0.9832, 0.657], ["O", 0.1189, 0.0136, 0.7072], ["Lu", 0.2225, 0.4329, 0.7583], ["O", 0.1651, 0.8375, 0.9642], ["O", 0.2383, 0.3141, 0.7199], ["Lu", 0.1943, 0.1985, 0.9349], ["O", 0.8402, 0.6708, 0.9631], ["O", 0.7423, 0.8372, 0.9025], ["O", 0.2236, 0.4173, 0.8994], ["Hf", 0.9243, 0.7118, 0.8017], ["O", 0.8272, 0.164, 0.9626], ["Lu", 0.3733, 0.4755, 0.687], ["O", 0.3243, 0.1495, 0.9635], ["O", 0.7745, 0.1231, 0.9065], ["O", 0.1336, 0.5332, 0.7292], ["Lu", 0.6961, 0.5003, 0.6875]]}, "definitions": "The barrier for holes is the channel's valence edge less the insulator's, and that for electrons is the insulator's conduction edge less the channel's. By our own rule, the glass's valence edge passes over one filled level for every 20 anions, which in oxides usually puts it 0.2 to 0.7 eV under the highest, and with nitrogen can put it further. Its conduction edge passes over up to as many empty levels that are spread over fewer than ten atoms.", "run_times": ["r²SCAN and HSE06 on the channel's crystal (8 atoms): 8 s on 16 vCPUs (Intel Xeon).", "melt, quench and vibrations of the glass with PET-MAD, 6 runs (98 atoms): 1,496 to 2,487 s each on 4 vCPUs (AMD EPYC, Intel Xeon).", "r²SCAN relaxation of the glass in the DFT code, 6 runs (98 atoms): 164 to 827 s each on 16 vCPUs (AMD EPYC, Intel Xeon).", "levels of the glass in the DFT code, once with HSE06 and twice with dielectric-dependent PBE0, 6 runs (98 atoms): 479 to 1,295 s each on 16 vCPUs (AMD EPYC, Intel Xeon).", "melt and quench of the insulator on the channel with PET-MAD, 10 runs (270 atoms): 1,225 to 4,466 s each on 16 vCPUs (AMD EPYC, Intel Xeon).", "r²SCAN relaxation of the stack in the DFT code, 10 runs (366 atoms): 213 to 1,420 s each on 16 vCPUs (AMD EPYC, Intel Xeon)."]}